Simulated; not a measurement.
{"formula": "CdSnAs2", "space_group": "I-42d", "property": "surface energy and work function", "of": {"face": "(1 1 0)", "termination": "CdSnAs2, with CdSnAs2 at 2.16 Å beneath it as cut"}, "method": {"name": "r²SCAN+rVV10 on a slab", "program": "dft", "known_error": "In our r²SCAN tests, work functions were 0.2 eV too low on average and up to 0.7 (37 faces of 16 crystals), and five elements' mean surface energies within 21% of measurement; compounds' are untested."}, "notes": ["The surface stress is rough: in our test on one face of a metal, it went from 0.8 to 1.9 N/m with the mesh and the thickness.", "The cut breaks 3.9 Cd–As (2.64 Å) and 3.9 Sn–As (2.61 Å) bonds per nm², for the two new faces together.", "The slab is bare and stoichiometric. A learned potential (PET-OMat) chose its cut and starting positions, from which r²SCAN+rVV10 relaxed it. A reconstruction may have been missed, and no other thickness was tried.", "The values leave out spin–orbit coupling."], "caution": "Some of these results are doubtful; see the notes after them.", "structure": {"cell": {"a": 6.115, "c": 11.967}, "sites": [["Cd", "4a", 0, 0, 0], ["Sn", "4b", 0, 0, 0.5], ["As", "8d", 0.2541, 0.25, 0.125]], "relaxed_in": "r²SCAN+rVV10", "starting_structure": "a calculated one from the Materials Project", "slab": {"atoms": 24, "thickness_A": 13.0, "surface_cell": {"a": 7.38, "b": 7.38, "gamma": 108.3}}}, "values": {"surface_energy_J_per_m2": 0.68, "work_function_eV": null, "tensile_surface_stress_averaged_over_directions_N_per_m": 0.7, "outer_atoms_move_out_from_slab_middle_A": {"As": {"least": 0.12, "greatest": 0.43}, "Cd": -0.49, "Sn": -0.49}}, "ground_state": {"method": "r²SCAN+rVV10", "program": "dft", "energy_above_hull_meV_per_atom": 0, "magnetic_order": "none"}, "notes_on_the_results": {"notes": ["The crystal has next to no gap, but the slab has one of 0.78 eV, and its Fermi level is taken at the middle of that. So its levels are unreliable, and aren't given as values.", "The remaining notes are on the crystal's structure and ground state.", "The ground state's bands, in r²SCAN+rVV10, touch or overlap only slightly, and that functional can close a real gap."]}, "run_times": {"this_property": ["The learned potential PET-OMat, first guess at the structure, which DFT may not use (8 atoms): 9 s on 4 vCPUs (Intel Xeon).", "The learned potential PET-OMat, screening and relaxations of candidate slabs, 3 runs (at most 112 atoms): from 37 s (1 face) to 5.5 min (13 faces) on 16 vCPUs (AMD EPYC), summing to 6.9 min.", "r²SCAN+rVV10 relaxation in a fixed cell, 7 runs (cell with vacuum): from 8.9 min (24 atoms, 25 k-points, 4 steps) to 74 min (48 atoms, 20 k-points, 23 steps) on 16 vCPUs, summing to 3.5 h.", "r²SCAN+rVV10 single point, 13 runs: from 24 s (8 atoms, 960 k-points) to 24 min (48 atoms, 49 k-points, cell with vacuum) on 16 vCPUs, summing to 98 min.", "r²SCAN+rVV10 single point with band energies, 4 runs (cell with vacuum): from 7.4 min (24 atoms, 64 k-points, bands at 20 k-points) to 26 min (48 atoms, 49 k-points, bands at 20 k-points) on 16 vCPUs, summing to 64 min.", "Together these used 102 vCPU-hours.", "These runs were for 7 cuts of its faces together."]}}